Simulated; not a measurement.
{"formula": "Y2V2O7", "space_group": "Fd-3m", "property": "core-level binding energy in X-ray photoemission", "of": {"line": "O 1s"}, "method": {"name": "r²SCAN+U (U = 1 eV on V) without the valence electrons' spin–orbit coupling, with a core electron taken out of one atom in a supercell of 88 atoms, and the valence electrons relaxed (ΔSCF)", "program": "dft", "known_error": "We have set no line with a U against a measurement. Without one, r²SCAN's own energies in crystals with a gap were usually too high, by up to 1.3 eV for a 1s line and 3.8 for others."}, "notes": ["The spins were started in the crystal's ferromagnetic order.", "Counted from the valence band's top, an energy tells as much of that top as of the atom's charge, and a spectrum that is counted from the Fermi level would lie higher.", "The energies are the calculation's own, with no measured line to set their scale. In the supercell, the DFT code's search for a lower state of the electrons was off. Satellites, vibrations and surfaces are left out.", "The remaining notes are on the crystal's structure and ground state.", "r²SCAN+U can choose the wrong magnetic order, or give one to a crystal that really has none.", "A U can give moments to a compound with one d electron that really has none, as it does the metal SrVO₃, and VO₂, whose ions really pair."], "caution": "Some of these results are doubtful; see the notes after them.", "values": {"binding_energy_from_the_valence_band_top_eV": null, "range_over_the_sites_eV": 0.76, "counted_from": "the valence band's top"}, "structure": {"origin_choice": 2, "cell": {"a": 10.002}, "sites": [["Y", "16c", 0, 0, 0], ["V", "16d", 0.5, 0.5, 0.5], ["O", "8a", 0.125, 0.125, 0.125], ["O", "48f", 0.4201, 0.125, 0.125]], "relaxed_in": "r²SCAN+U (U = 1 eV on V)", "starting_structure": "a calculated one from the Materials Project"}, "ground_state": {"method": "r²SCAN+U", "program": "dft", "energy_above_hull_meV_per_atom": 40, "magnetic_order": "ferromagnetic"}, "notes_on_the_results": {"notes": ["The hole leaves the supercell charged, and the permittivity with which that is corrected for couldn't be calculated. So the energies are too low, by up to about 1.5 eV in a supercell of the usual size, and aren't counted as this crystal's values. The range over the sites needs no such correction.", "These are the figures that aren't counted. O1 529.23 eV and O2 528.46 eV. Their mean over the atoms is 528.57 eV.", "The remaining notes are on the crystal's structure and ground state.", "Learned potentials relaxed some other structures of this formula and put them higher, and DFT didn't calculate them, so one may still be lower."]}, "run_times": {"this_property": ["r²SCAN+U single point, 2 runs (22 atoms, spin-polarised): 9 s (32 k-points) and 10 s (108 k-points) on 4 vCPUs (AMD EPYC).", "PBEsol+U DFPT permittivity and Born charges with their ground state, stopped by an error (22 atoms, 5×5×5 k-mesh, spin-polarised): 13 s on 16 vCPUs (AMD EPYC).", "r²SCAN+U ΔSCF core-level binding energy from a ground state and a core-hole run, 2 runs (88 atoms, 2×2×2 k-mesh, spin-polarised): 1.8 to 3.3 min each on 16 vCPUs (AMD EPYC).", "r²SCAN single point (22 atoms, 32 k-points, spin-polarised): 11 s on 4 vCPUs (AMD EPYC).", "r²SCAN ΔSCF core-level binding energy from a ground state and a core-hole run, 2 runs (88 atoms, 3×3×3 k-mesh, spin-polarised): 2.9 to 8.0 min each on 16 vCPUs (AMD EPYC).", "Together these used 4.3 vCPU-hours."]}}